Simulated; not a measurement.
{"formula": "CsSbSe2", "space_group": "P2_1/c", "property": "a U for most anions' p and metals' d shells, and the gap", "method": {"name": "ACBN0, starting from the crystal as relaxed in r²SCAN+rVV10", "program": "Octopus 16.4; Quantum ESPRESSO 7.5", "run_in": "PBEsol+U by ACBN0", "as_run": ["Octopus calculated a U, less its J, for each shell below, from its own orbitals and occupations by ACBN0, self-consistently in PBEsol, without spin or spin–orbit coupling and with no atom moved."], "by_quantity": ["band gap: PBEsol with ACBN0's U's"], "in_general": "ACBN0 gives most anions' p shells and most metals' filled or filling d shells a U, from their Hartree–Fock energy, self-consistently in PBEsol without spin–orbit coupling. Its orbitals aren't orthogonalised, which can change gaps by 1 eV. A magnet starts from its ground state's order, and its orbitals' states aren't searched. On 67 crystals, four magnetic, our tests missed measured gaps by 0.5 eV on average, and by up to 2.4. Octopus calculates the U's and the bands, and Quantum ESPRESSO checks the gap with the same U's. Our own scripts read the gaps from them."}, "notes": ["Octopus calculated a U, less its J, for each shell below, from its own orbitals and occupations by ACBN0, self-consistently in PBEsol, without spin or spin–orbit coupling and with no atom moved.", "The band edges were sought on the k-mesh, and at the ground state's own edges and nearest valleys."], "values": {"band_gap_by_ACBN0_in_eV": 1.47, "mean_U_of_the_most_electronegative_anion's_p_shell_by_ACBN0_in_eV": 3.1}, "structure": {"cell": {"a": 7.569, "b": 10.193, "c": 7.477, "beta": 102.74}, "sites": [["Cs", "4e", 0.1655, 0.5614, 0.2881], ["Sb", "4e", 0.4096, 0.1692, 0.369], ["Se", "4e", 0.1725, 0.2477, 0.5453], ["Se", "4e", 0.3233, 0.5699, 0.7964]], "relaxed_in": "r²SCAN+rVV10", "starting_structure": "a measured one from the Crystallography Open Database"}, "notes_on_the_results": {"notes": ["Hubbard U: Sb 4d 18.27, Se1 4p 2.94 and Se2 4p 3.17 eV. No other shell gets one. A state counts towards a U by its share on that shell, so the U is smaller, often by half, where the shell's band mixes with another.", "Band gap: those U's give 1.47 eV (Quantum ESPRESSO, which checks it, gives 1.47 eV). It is indirect, and the least direct one is 1.76 eV. In plain PBEsol, on the same structure, the gap is 1.13 eV."]}, "run_times": {"this_calculation": ["Octopus, PBEsol ACBN0 self-consistent DFT+U ground state with a second run without U (16 atoms, 2×2×2 k-mesh, 44×46×60 real-space grid): 72 min on 16 vCPUs (Intel Xeon)."]}}